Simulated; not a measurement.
{"film": "amorphous Al₂SiO₅", "gas": "HBr", "bond": "Al–O", "reaction": "Al–O + HBr → Al–Br + H–O", "method": "Plane-wave PAW DFT in VASP 6.6.1, at Γ, in fixed periodic cells with one molecule and no spin. The learned potential PET-MAD, with D3(BJ), proposed paths from each bond's roomiest sides, chose the bonds that DFT repeats, and chose the optimiser's steps. r²SCAN+rVV10 converged every minimum and saddle on its own forces at 400 eV, and relaxed down both sides of each saddle. Vibrations, and the energies that an outcome or a doubt quotes, are also at those settings. The other energies are single points at those structures, at 600 eV and with harder PAW datasets for most non-metals, in r²SCAN+rVV10, r²SCAN, rev-vdW-DF2 and PBE0-D3(BJ), of which the last three may prefer other structures. The top and the products were also tried as a triplet and with opposed spins, in r²SCAN+rVV10.", "cells": "The film is modelled by 6 periodic cells, with no surface, which were chosen from 8 for a low energy, a wide gap and few dangling bonds. First the learned potential PET-MAD-S 1.6 quenched them from the melt at a median of about 70 K/ps, with springs to keep hot anions from pairing. r²SCAN, in an earlier build of our DFT code, then aged each by keeping whichever of over 100 local disturbances lowered it, and r²SCAN+rVV10 relaxed it to zero stress. This record uses 3 of them, with their atoms relaxed again in VASP.", "atoms_in_a_cell": {"Al": 28, "O": 70, "Si": 14}, "check_against_measurements": "These reactions missed our check against the literature, which is thin, and covers only H₂O and H₂ at Si–O, Ge–O, Si–Si and Si–N. With zero-point energies, r²SCAN+rVV10's lowest energies of reaction were 0.5 to 1.6 eV under four measured enthalpies, in silica, a sodium silicate and amorphous silicon, with one sign right. That mean error of 1.1 eV, or 530% of their size, misses both our first mark of 35% and the looser 0.3 eV that replaced it. Looking afterwards, we found each measured value between our lowest and typical ones, so these quickly made cells' most strained bonds are probably weaker than those that such measurements see. Only two of three measured orders were right, as H₂ came out harder to free from silicon than from its nitride. Two barriers met their mark of 25% on average, which says little: H₂'s release from silicon was 36% too high, and SiO₂'s typical barrier for H₂O matched a value that a model only extrapolates from the growth of cracks.", "known_errors": "In 14 such reactions of small molecules, all four functionals put the top too low against CCSD(T), by 0.16 to 0.23 eV on average (12 to 18%). So their agreement doesn't bound the error, and a rate may be 10³ to 10⁴ times too high at 25 °C, though tunnelling would raise the true one. Their energies of reaction were 0.03 to 0.05 eV off (4 to 8%). At 26 bonds in films, none of them a sulphide or selenide, our second DFT code agreed in r²SCAN+rVV10 to about 0.01 eV (1 to 2%). So did a 2×2×2 mesh, but for In₂O₃ and silicon's Si–Si, where it was 0.05 to 0.08 eV higher (3 to 13%). The search can miss the molecule's lowest pose near a bond, which leaves a barrier too low. The rest is by the learned potential. In a cell twice as wide, tops moved by 0.05 eV on average (3%) and products by 0.08 eV (13%), mostly down. The choice of random bonds leaves a typical value unsure by about 0.2 eV (11% of a top, and 27% of an energy of reaction), and a lowest value depends on these cells' few most strained bonds. The search is less sure in a film with a metal. In three of six such cases, twice the effort found a top or products 0.3 to 0.4 eV lower (about half the lowest values' mean size). It moved medians by up to 0.4 eV (45% of their mean size) for H₂O, and by up to 1.9 eV (160%) for HBr in Al₂O₃, so a large molecule's typical values in a dense film mean little.", "definitions": "The molecule H–Y splits across one of the film's bonds M–X, to give M–Y and X–H. Here M is Al, X is O, and Y is the molecule's Br. At a metal, Y usually ends among several cations, of which M is only one and needn't be the nearest, so a film's different bonds can give much the same products. Energies over the free gas include the strain of making room in a cell of fixed volume, which a surface would spare, and which can outweigh the bonds' own energies in a dense film or for a large molecule. The molecule reacts alone, inside the film. A second molecule, a surface, a charge or a radical can lower the barrier greatly. Other reactions, as where H goes to an atom that isn't bonded to M, weren't searched, and may be easier or end lower. These products too may lie lower once they have moved further apart. The top is the path's highest saddle, and the barrier counts from the lowest minimum found before it, which is usually the intact molecule near the bond or bound to M. Its way through the film to that minimum isn't included, and may be the slower step. The potential also proposed other forms of the molecule and of the products near the path's two ends, and the ways between those and the path weren't followed. The energy of reaction is that of the products' lowest form found. Where the film relaxed lower once the gas was taken away, energies count from that. Rates are for one bond, by harmonic transition-state theory, with no tunnelling or back reaction. Only the molecule, M, X and X's own H vibrate, none more softly than 60 cm⁻¹. A prefactor goes with the barrier as given, and so holds the zero-point term. The rate at 1 bar is the rate once there times the chance that a molecule is there, in equilibrium with an ideal gas, and free energies have each gas at 1 bar. The film needn't last at these temperatures.", "search": "The cells have 378 such bonds. The potential searched 24 at random, and 24 more whose tops or products were their cell's lowest in a quicker look at the rest. At the random ones it found a saddle at 6, products that didn't last at 6, the molecule splitting at another bond first at 5, no path at 4 and the molecule falling apart once it was put there at 3. Those counts aren't DFT's.", "summary_eV": {"the lowest top over the free gas": {"r²SCAN+rVV10": -0.21, "r²SCAN": 0.17, "rev-vdW-DF2": -0.11, "PBE0-D3(BJ)": -0.23, "note": "Of the 5 bonds studied, the molecule falls apart from a start with the bond already open at 1 and splits at another bond first at 1. The lowest start from which it falls apart lies about 3.6 eV over the free gas, in r²SCAN+rVV10. By the potential, the molecule splits at another bond first at 5 of 24 random bonds, so it may have easier ways to react."}, "the barrier at the bond with the lowest top": {"r²SCAN+rVV10": 0.41, "r²SCAN": 0.41, "rev-vdW-DF2": 0.42, "PBE0-D3(BJ)": 0.4, "note": "Of the 5 bonds studied, the molecule falls apart from a start with the bond already open at 1 and splits at another bond first at 1. By the potential, the molecule splits at another bond first at 5 of 24 random bonds, so it may have easier ways to react."}, "the lowest energy of reaction": {"r²SCAN+rVV10": -0.88, "r²SCAN": -0.51, "rev-vdW-DF2": -0.63, "PBE0-D3(BJ)": -1.01}, "a typical top over the free gas": {"note": "Of the 3 typical bonds studied, the molecule falls apart from a start with the bond already open at 1 and splits at another bond first at 1."}, "a typical barrier": {"note": "None is given at a metal, where it would mostly measure dragging a bound molecule from another cation to a crowded bond."}, "a typical energy of reaction": {"r²SCAN+rVV10": 1.21, "r²SCAN": 1.62, "rev-vdW-DF2": 1.41, "PBE0-D3(BJ)": 1.01, "note": "It's over 3 bonds. The potential found a path of this reaction's own at only 9 of 24 random bonds. M and X stay bonded at 1 of them. "}}, "methods_agree_on": {"the sign of the lowest energy of reaction": true, "the sign of a typical energy of reaction": true, "the order of the bonds' tops": true, "the order of their energies of reaction": true}, "bonds": [{"cell": 1, "atoms_M_and_X": [25, 62], "chosen_for": "being typical", "outcome": "With the bond already open, the molecule falls apart. It was let go from a structure that the potential had relaxed with the molecule held together, which is no minimum, and which r²SCAN+rVV10 at 400 eV puts about 3.6 eV over the free gas. ", "over_the_free_gas_and_the_bare_film_eV": {"products": {"r²SCAN+rVV10": 1.62, "r²SCAN": 2.03, "rev-vdW-DF2": 1.82, "PBE0-D3(BJ)": 1.38}}, "r²SCAN+rVV10": {"zero-point_energies_to_add_eV": {"products": 0.19}, "bare_film": {"M's_neighbours_Å": "O 1.75, O 1.79, O 1.91, O 1.98, O 2.00, O 2.08", "X's_neighbours_Å": "Al 1.69, Al 1.89, Al 1.91", "angles_at_X_from_M_degrees": [95, 164], "distances_Å": {"M–X": 1.91}, "Bader_charges": {"M": 2.53, "X": -1.64}, "gap_at_Γ_eV": {"r²SCAN+rVV10": 4.53, "PBE0-D3(BJ)": 6.51}}, "products": {"distances_Å": {"M–X": 3.36, "M–Y": 2.46, "Y–H": 2.43, "X–H": 0.97}, "Bader_charges": {"M": 2.51, "X": -1.49, "Y": -0.78, "H": 0.62}, "Y's_neighbours_Å": "Al 2.33, Al 2.46, Al 3.04", "other_bonds_changed": {"made": {"Al–Br(Y)": 1}}, "gap_at_Γ_eV": {"r²SCAN+rVV10": 4.42, "PBE0-D3(BJ)": 6.17}}, "atoms_about_M_in_the_products_Å": "Al(M) 0.00 0.00 0.00; O -0.60 -1.41 0.91; O 0.94 1.30 -0.94; O -1.16 0.28 -1.45; O -1.14 1.18 0.96; O 1.11 0.54 1.52; Br(Y) 1.41 -1.77 -0.97; Si -0.15 1.29 2.28; Al -0.45 1.97 -1.80; H(H) 2.58 0.35 -1.19; Al 2.85 0.82 1.23; O(X) 3.31 0.25 -0.55; Al 2.16 2.57 -1.26; O 0.58 -0.93 -3.47; O 2.89 2.45 0.43; Al 3.63 -1.52 -0.28; O 0.67 -3.95 0.87; O 3.96 -0.86 1.37; O 2.64 2.03 -2.95; O 0.51 -3.61 -2.83; O 3.60 -3.35 -0.16; O 4.81 -1.75 -1.56; O 5.25 0.92 -2.63", "rates": {"25 °C": {"free_energy_of_reaction_eV": 2.29}, "400 °C": {"free_energy_of_reaction_eV": 2.93}, "900 °C": {"free_energy_of_reaction_eV": 3.76}}}}, {"cell": 1, "atoms_M_and_X": [28, 46], "chosen_for": "being typical", "outcome": "By DFT, the molecule splits at another bond first, so only these products are given, as DFT relaxed them from the potential's.", "over_the_free_gas_and_the_bare_film_eV": {"products": {"r²SCAN+rVV10": 1.09, "r²SCAN": 1.49, "rev-vdW-DF2": 1.32, "PBE0-D3(BJ)": 0.87}}, "r²SCAN+rVV10": {"zero-point_energies_to_add_eV": {"products": 0.19}, "bare_film": {"M's_neighbours_Å": "O 1.69, O 1.75, O 1.76, O 1.80", "X's_neighbours_Å": "Al 1.71, Al 1.75, Al 1.92", "angles_at_X_from_M_degrees": [93, 146], "distances_Å": {"M–X": 1.75}, "Bader_charges": {"M": 2.49, "X": -1.66}, "gap_at_Γ_eV": {"r²SCAN+rVV10": 4.53, "PBE0-D3(BJ)": 6.51}}, "products": {"distances_Å": {"M–X": 2.92, "M–Y": 2.3, "Y–H": 3.81, "X–H": 0.99}, "Bader_charges": {"M": 2.46, "X": -1.52, "Y": -0.77, "H": 0.65}, "Y's_neighbours_Å": "Al 2.30, Al 2.51", "other_bonds_changed": {"made": {"Al–Br(Y)": 1, "Al–O": 2}, "parted": {"Al–O": 1}}, "gap_at_Γ_eV": {"r²SCAN+rVV10": 4.6, "PBE0-D3(BJ)": 6.53}}, "atoms_about_M_in_the_products_Å": "Al(M) 0.00 0.00 0.00; O -1.33 0.78 0.71; O 1.29 0.63 0.97; O -0.05 -1.71 -0.29; Br(Y) -0.30 0.85 -2.12; Al -0.76 2.23 1.55; O(X) 2.14 -0.76 -1.83; Al 1.18 -2.24 -1.52; O 2.39 -2.43 -0.11; H(H) 3.05 -0.84 -1.44; Al 2.09 0.67 -2.86; O 0.13 -2.12 -2.97; Si 3.66 -1.69 0.65; O 2.02 2.47 -2.63; O -2.83 0.71 -3.23; O 4.39 -0.75 -0.41; O 1.48 0.09 -4.40; O -0.70 3.62 -2.89; O 3.88 0.83 -2.74; Al 5.07 0.61 -1.32; O 3.75 -1.47 -4.15", "rates": {"25 °C": {"free_energy_of_reaction_eV": 1.74}, "400 °C": {"free_energy_of_reaction_eV": 2.37}, "900 °C": {"free_energy_of_reaction_eV": 3.18}}}}, {"cell": 3, "atoms_M_and_X": [4, 50], "chosen_for": "a low top and low products", "outcome": "The path has one saddle.", "over_the_free_gas_and_the_bare_film_eV": {"before the top": {"r²SCAN+rVV10": -0.62, "r²SCAN": -0.24, "rev-vdW-DF2": -0.53, "PBE0-D3(BJ)": -0.62}, "top": {"r²SCAN+rVV10": -0.21, "r²SCAN": 0.17, "rev-vdW-DF2": -0.11, "PBE0-D3(BJ)": -0.23}, "products": {"r²SCAN+rVV10": -0.88, "r²SCAN": -0.51, "rev-vdW-DF2": -0.63, "PBE0-D3(BJ)": -1.01}}, "barrier_eV": {"r²SCAN+rVV10": 0.41, "r²SCAN": 0.41, "rev-vdW-DF2": 0.42, "PBE0-D3(BJ)": 0.4}, "r²SCAN+rVV10": {"zero-point_energies_to_add_eV": {"before the top": 0.05, "top": 0.01, "products": 0.16}, "top's_imaginary_wavenumber_with_the_rest_of_the_film_held_per_cm": 162, "bare_film": {"M's_neighbours_Å": "O 1.77, O 1.80, O 1.84, O 1.92, O 2.09", "X's_neighbours_Å": "Al 1.86, Al 1.87, Al 1.92", "angles_at_X_from_M_degrees": [124, 127], "distances_Å": {"M–X": 1.92}, "Bader_charges": {"M": 2.51, "X": -1.66}, "gap_at_Γ_eV": {"r²SCAN+rVV10": 4.63, "PBE0-D3(BJ)": 6.62}}, "before the top": {"distances_Å": {"M–X": 1.92, "M–Y": 3.57, "Y–H": 1.5, "X–H": 3.89}, "Bader_charges": {"M": 2.51, "X": -1.67, "Y": -0.35, "H": 0.31}, "Y's_neighbours_Å": "H 1.50", "gap_at_Γ_eV": {"r²SCAN+rVV10": 4.6, "PBE0-D3(BJ)": 6.32}}, "top": {"distances_Å": {"M–X": 2.12, "M–Y": 2.97, "Y–H": 1.51, "X–H": 1.54}, "Bader_charges": {"M": 2.51, "X": -1.6, "Y": -0.36, "H": 0.31}, "gap_at_Γ_eV": {"r²SCAN+rVV10": 4.73, "PBE0-D3(BJ)": 6.48}}, "products": {"distances_Å": {"M–X": 2.86, "M–Y": 2.44, "Y–H": 2.02, "X–H": 1.0}, "Bader_charges": {"M": 2.48, "X": -1.52, "Y": -0.72, "H": 0.61}, "Y's_neighbours_Å": "Al 2.44", "other_bonds_changed": {"made": {"Al–O": 1}}, "gap_at_Γ_eV": {"r²SCAN+rVV10": 4.26, "PBE0-D3(BJ)": 5.94}}, "atoms_about_M_at_the_top_Å": "Al(M) 0.00 0.00 0.00; O 0.87 -0.49 1.48; O -0.38 -1.74 -0.18; O -0.76 0.51 -1.61; O 1.60 0.30 -1.15; O(X) -1.80 0.55 0.97; H(H) -1.32 1.97 0.57; Al -0.27 -1.97 1.65; Si 0.70 0.73 -2.46; Br(Y) -0.20 2.95 0.31; Al -3.49 0.29 0.24; Al -1.92 1.05 2.79; O -1.96 -2.21 1.97; O -3.99 -1.41 0.58; O 2.30 3.37 1.77; O -3.90 2.17 -0.19; O -3.17 -0.30 3.24; O -2.35 2.71 2.82", "rates": {"25 °C": {"log10_prefactor_per_s": 13.1, "log10_rate_once_there_per_s": 6.2, "log10_rate_at_1_bar_per_s": 6.2, "its_range_over_the_methods": [2.1, 6.4], "free_energy_of_reaction_eV": -0.26}, "400 °C": {"log10_prefactor_per_s": 12.9, "log10_rate_once_there_per_s": 9.9, "log10_rate_at_1_bar_per_s": 6.8, "its_range_over_the_methods": [3.9, 6.9], "free_energy_of_reaction_eV": 0.34}, "900 °C": {"log10_prefactor_per_s": 12.9, "log10_rate_once_there_per_s": 11.1, "log10_rate_at_1_bar_per_s": 6.3, "its_range_over_the_methods": [4.7, 6.4], "free_energy_of_reaction_eV": 1.12}}}}, {"cell": 3, "atoms_M_and_X": [4, 79], "chosen_for": "a low top", "outcome": "The path has one saddle. The barrier counts from another minimum of the molecule's, which lies 0.24 eV under the path's start.", "over_the_free_gas_and_the_bare_film_eV": {"before the top": {"r²SCAN+rVV10": -0.62, "r²SCAN": -0.24, "rev-vdW-DF2": -0.54, "PBE0-D3(BJ)": -0.62}, "top": {"r²SCAN+rVV10": 0.12, "r²SCAN": 0.5, "rev-vdW-DF2": 0.23, "PBE0-D3(BJ)": 0.07}, "products": {"r²SCAN+rVV10": -0.31, "r²SCAN": 0.07, "rev-vdW-DF2": -0.1, "PBE0-D3(BJ)": -0.41}}, "barrier_eV": {"r²SCAN+rVV10": 0.74, "r²SCAN": 0.74, "rev-vdW-DF2": 0.77, "PBE0-D3(BJ)": 0.7}, "r²SCAN+rVV10": {"zero-point_energies_to_add_eV": {"before the top": 0.05, "top": 0.01, "products": 0.16}, "top's_imaginary_wavenumber_with_the_rest_of_the_film_held_per_cm": 294, "bare_film": {"M's_neighbours_Å": "O 1.77, O 1.80, O 1.84, O 1.92, O 2.09", "X's_neighbours_Å": "Si 1.65, Al 1.89, Al 2.09", "angles_at_X_from_M_degrees": [92, 132], "distances_Å": {"M–X": 2.09}, "Bader_charges": {"M": 2.51, "X": -1.66}, "gap_at_Γ_eV": {"r²SCAN+rVV10": 4.63, "PBE0-D3(BJ)": 6.62}}, "before the top": {"distances_Å": {"M–X": 2.11, "M–Y": 3.55, "Y–H": 1.49, "X–H": 4.78}, "Bader_charges": {"M": 2.51, "X": -1.66, "Y": -0.33, "H": 0.3}, "Y's_neighbours_Å": "H 1.49", "gap_at_Γ_eV": {"r²SCAN+rVV10": 4.61, "PBE0-D3(BJ)": 6.34}}, "top": {"distances_Å": {"M–X": 2.63, "M–Y": 2.55, "Y–H": 1.57, "X–H": 1.5}, "Bader_charges": {"M": 2.5, "X": -1.56, "Y": -0.4, "H": 0.34}, "gap_at_Γ_eV": {"r²SCAN+rVV10": 4.74, "PBE0-D3(BJ)": 6.57}}, "products": {"distances_Å": {"M–X": 2.76, "M–Y": 2.41, "Y–H": 2.23, "X–H": 1.0}, "Bader_charges": {"M": 2.49, "X": -1.52, "Y": -0.73, "H": 0.62}, "Y's_neighbours_Å": "Al 2.41", "gap_at_Γ_eV": {"r²SCAN+rVV10": 4.15, "PBE0-D3(BJ)": 5.83}}, "atoms_about_M_at_the_top_Å": "Al(M) 0.00 0.00 0.00; O -0.14 -1.78 -0.30; O 1.18 -0.54 1.28; O -1.54 0.43 0.87; O -0.34 0.40 -1.78; H(H) 1.74 1.61 -0.54; Al 0.09 -2.03 1.52; Br(Y) 0.61 2.47 0.14; O(X) 2.19 0.46 -1.40; Si 1.12 0.68 -2.63; O 1.01 2.24 -3.03; O 3.86 -0.86 0.34; O 1.16 -0.28 -3.86; Al 3.74 -0.59 -1.42; O 3.35 -1.48 -2.84; O 2.73 3.39 1.69; O 3.53 2.63 -2.79; O 5.13 0.51 -1.83", "rates": {"25 °C": {"log10_prefactor_per_s": 12.7, "log10_rate_once_there_per_s": 0.1, "log10_rate_at_1_bar_per_s": 0.1, "its_range_over_the_methods": [-3.8, 0.9], "free_energy_of_reaction_eV": 0.3}, "400 °C": {"log10_prefactor_per_s": 12.5, "log10_rate_once_there_per_s": 6.9, "log10_rate_at_1_bar_per_s": 3.8, "its_range_over_the_methods": [1.0, 4.1], "free_energy_of_reaction_eV": 0.9}, "900 °C": {"log10_prefactor_per_s": 12.4, "log10_rate_once_there_per_s": 9.2, "log10_rate_at_1_bar_per_s": 4.4, "its_range_over_the_methods": [2.8, 4.6], "free_energy_of_reaction_eV": 1.68}}}}, {"cell": 3, "atoms_M_and_X": [13, 51], "chosen_for": "being typical", "outcome": "The path has one saddle. M and X stay bonded in the products.", "over_the_free_gas_and_the_bare_film_eV": {"before the top": {"r²SCAN+rVV10": 1.84, "r²SCAN": 2.23, "rev-vdW-DF2": 2.04, "PBE0-D3(BJ)": 1.69}, "top": {"r²SCAN+rVV10": 3.02, "r²SCAN": 3.43, "rev-vdW-DF2": 2.98, "PBE0-D3(BJ)": 2.89}, "products": {"r²SCAN+rVV10": 0.93, "r²SCAN": 1.34, "rev-vdW-DF2": 1.09, "PBE0-D3(BJ)": 0.77}}, "barrier_eV": {"r²SCAN+rVV10": 1.18, "r²SCAN": 1.2, "rev-vdW-DF2": 0.95, "PBE0-D3(BJ)": 1.2}, "r²SCAN+rVV10": {"zero-point_energies_to_add_eV": {"before the top": 0.07, "top": 0.01, "products": 0.15}, "top's_imaginary_wavenumber_with_the_rest_of_the_film_held_per_cm": 579, "bare_film": {"M's_neighbours_Å": "O 1.72, O 1.74, O 1.81, O 1.87", "X's_neighbours_Å": "Al 1.77, Al 1.80, Al 1.81", "angles_at_X_from_M_degrees": [110, 115], "distances_Å": {"M–X": 1.81}, "Bader_charges": {"M": 2.49, "X": -1.66}, "gap_at_Γ_eV": {"r²SCAN+rVV10": 4.63, "PBE0-D3(BJ)": 6.62}}, "before the top": {"distances_Å": {"M–X": 1.82, "M–Y": 4.38, "Y–H": 1.42, "X–H": 3.8}, "Bader_charges": {"M": 2.5, "X": -1.66, "Y": -0.08, "H": 0.1}, "Y's_neighbours_Å": "H 1.42", "gap_at_Γ_eV": {"r²SCAN+rVV10": 4.2, "PBE0-D3(BJ)": 5.96}}, "top": {"distances_Å": {"M–X": 1.87, "M–Y": 3.23, "Y–H": 1.65, "X–H": 1.37}, "Bader_charges": {"M": 2.49, "X": -1.55, "Y": -0.48, "H": 0.36}, "other_bonds_changed": {"made": {"Al–Br(Y)": 2}}, "gap_at_Γ_eV": {"r²SCAN+rVV10": 4.59, "PBE0-D3(BJ)": 6.41}}, "products": {"distances_Å": {"M–X": 1.82, "M–Y": 2.93, "Y–H": 2.72, "X–H": 1.0}, "Bader_charges": {"M": 2.5, "X": -1.55, "Y": -0.76, "H": 0.68}, "Y's_neighbours_Å": "Al 2.37, Al 2.93, Al 3.08", "other_bonds_changed": {"made": {"Al–O": 5, "Al–Br(Y)": 1}, "parted": {"Al–O(X)": 1, "Al–O": 2}}, "gap_at_Γ_eV": {"r²SCAN+rVV10": 4.42, "PBE0-D3(BJ)": 6.13}}, "atoms_about_M_at_the_top_Å": "Al(M) 0.00 0.00 0.00; O 0.91 0.87 1.15; O 0.11 0.51 -1.65; O -1.68 -0.18 0.75; O(X) 0.40 -1.79 -0.32; H(H) 1.50 -1.26 -0.93; O -1.85 -1.19 -1.58; Si 2.16 0.24 1.92; Si -2.86 -0.69 -0.38; O 2.20 -1.35 1.71; Al -0.83 -2.64 -1.45; Br(Y) 3.03 -0.65 -0.92; Al 1.93 -2.56 0.50; Al 1.53 0.43 -2.90; O 1.27 -1.34 -3.28; O 2.92 1.51 -2.50; O 2.03 -3.41 -1.24; Al 1.53 -3.33 -3.02; O 4.33 -3.03 -0.29", "rates": {"25 °C": {"log10_prefactor_per_s": 13.4, "log10_rate_once_there_per_s": -6.6, "log10_rate_at_1_bar_per_s": -46.6, "its_range_over_the_methods": [-53.5, -44.4], "free_energy_of_reaction_eV": 1.54}, "400 °C": {"log10_prefactor_per_s": 12.9, "log10_rate_once_there_per_s": 4.0, "log10_rate_at_1_bar_per_s": -18.0, "its_range_over_the_methods": [-21.1, -17.1], "free_energy_of_reaction_eV": 2.15}, "900 °C": {"log10_prefactor_per_s": 12.7, "log10_rate_once_there_per_s": 7.6, "log10_rate_at_1_bar_per_s": -8.2, "its_range_over_the_methods": [-10.0, -7.6], "free_energy_of_reaction_eV": 2.93}}}}], "run_times": ["r²SCAN+rVV10 relaxation of the film alone, in VASP, 3 runs (112 atoms): 148 to 223 s each on 16 vCPUs (AMD EPYC).", "a search for the reaction's paths with the learned potential PET-MAD and D3(BJ), 3 runs (114 atoms): 4,710 to 10,771 s each on 8 vCPUs (AMD EPYC, Intel Xeon).", "r²SCAN+rVV10 search for the saddle and its two sides, in VASP, with the learned potential PET-MAD choosing the steps, 5 runs (114 atoms): 557 to 3,443 s each on 16 vCPUs (AMD EPYC, Intel Xeon).", "r²SCAN+rVV10 relaxation of the products, in VASP, with the learned potential PET-MAD choosing the steps, 5 runs (114 atoms): 184 to 568 s each on 16 vCPUs (AMD EPYC, Intel Xeon).", "single points in r²SCAN+rVV10, then rev-vdW-DF2, then r²SCAN, then PBE0-D3(BJ), in VASP, 14 runs (2 to 114 atoms): 338 to 1,836 s each on 16 vCPUs (AMD EPYC, Intel Xeon).", "r²SCAN+rVV10 vibrations of the reacting atoms, by finite differences, in VASP, 16 runs (112 to 114 atoms): 482 to 1,542 s each on 16 vCPUs (AMD EPYC, Intel Xeon).", "r²SCAN+rVV10 single points with no spin, opposed spins and as a triplet, in VASP, 8 runs (114 atoms): 481 to 1,627 s each on 16 vCPUs (AMD EPYC, Intel Xeon).", "r²SCAN+rVV10 relaxation of the film once the gas is taken out, in VASP, with the learned potential PET-MAD choosing the steps, 5 runs (112 atoms): 218 to 611 s each on 16 vCPUs (AMD EPYC, Intel Xeon).", "r²SCAN+rVV10 relaxation and vibrations of the free gas, in VASP (2 atoms): 370 s on 16 vCPUs (AMD EPYC)."]}